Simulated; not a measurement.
{"formula": "Cd5(BO3)3F", "space_group": "Cm", "property": "effective masses", "method": {"name": "r²SCAN without spin–orbit coupling or phonons, as the bare bands' conductivity masses, averaged over each edge's carriers at 300 K", "program": "The DFT code and BoltzTraP2 26.3.1", "known_error": "We have no test on bands as narrow as its holes', whose masses depend strongly on the functional, and whose real carriers often hop as small polarons, while in our tests the electrons' masses of 12 semiconductors were 8% off HSE06's."}, "notes": ["A carrier's mass is the harmonic mean over directions.", "The distance to the next band is the least at one k-point, among the states within 0.1 eV of the edge.", "Coordinates of k are in the reciprocal axes of the conventional cell.", "The remaining notes are on the crystal's structure and ground state.", "The gap of an oxide of Zn, Cd, In or tetravalent Sn in r²SCAN is often half the real one."], "structure": {"cell": {"a": 8.039, "b": 15.888, "c": 3.431, "beta": 99.59}, "sites": [["Cd", "2a", 0, 0, 0], ["Cd", "4b", 0.1076, 0.3813, 0.2874], ["Cd", "4b", 0.2296, 0.1765, 0.6274], ["B", "2a", 0.3512, 0, 0.6775], ["B", "4b", 0.4106, 0.3032, 0.0453], ["O", "2a", 0.1794, 0, 0.5796], ["O", "4b", 0.0497, 0.1448, 0.0613], ["O", "4b", 0.2552, 0.3263, 0.8391], ["O", "4b", 0.4215, 0.2273, 0.2394], ["O", "4b", 0.4373, 0.0753, 0.7259], ["F", "2a", 0.7947, 0, 0.395]], "relaxed_in": "r²SCAN", "starting_structure": "a measured one from the Crystallography Open Database"}, "values": {"electron_mass_mₑ": 0.39, "electron_masses_by_direction_mₑ": {"at 16° from the normal to the bc plane": 0.37, "along b": 0.4, "at 16° from c": 0.42}, "electron_density_of_states_mass_mₑ": 0.39, "effective_density_of_conduction_states_at_300_K_per_cm3": 6.1e+18, "conduction_bottom_at": "Γ", "distance_to_the_next_conduction_band_eV": 2.59, "hole_mass_mₑ": 9.5, "hole_masses_by_direction_mₑ": {"at 12° from the normal to the bc plane": 4.8, "at 12° from c": 14, "along b": 25}, "hole_density_of_states_mass_mₑ": 14, "effective_density_of_valence_states_at_300_K_per_cm3": 1.4e+21, "valence_top_at": "near k = (0.09, 1, 0.3)", "distance_to_the_next_valence_band_eV": 0.02}, "ground_state": {"method": "r²SCAN", "program": "dft", "energy_above_hull_meV_per_atom": 1, "magnetic_order": "none"}, "run_times": {"this_property": ["r²SCAN single point with band energies, 6 runs (18 atoms, 48 k-points): from 14 s (bands at 78 k-points) to 42 s (bands at 320 k-points) on 16 vCPUs (AMD EPYC), summing to 2.4 min.", "r²SCAN single point with band energies (18 atoms, 48 k-points, bands at 1 k-point): 16 s on 4 vCPUs (AMD EPYC).", "BoltzTraP2, band interpolation and Boltzmann transport (18 atoms, 4 bands, 568 irreducible k-points): 26 s on 4 vCPUs (AMD EPYC).", "Together these used 41 vCPU-minutes."]}}